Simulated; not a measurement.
{"formula": "Mn2Sb", "space_group": "P4/nmm", "property": "relaxed structure and ground state", "method": {"name": "r²SCAN0", "program": "dft", "in_general": "The crystal is relaxed with density functional theory in a plane-wave PAW code, using r²SCAN0, a hybrid of r²SCAN with a quarter of exact exchange, with spin. DFT starts from a learned potential's guess (PET-MAD or PET-OMat) where that lies near the starting structure, and from the starting structure too where the guess goes far. A few collinear magnetic orders are tried wherever a moment survives, and the relaxation keeps the starting symmetry unless such an order lowers it. All this is at 0 K, for perfectly ordered crystals, without zero-point energy, spin–orbit coupling, a Hubbard U or long-range dispersion forces. Here r²SCAN relaxes each crystal first and searches its magnetic orders. r²SCAN0 then relaxes it again on a coarser k-mesh, and its energy is corrected to the usual mesh by the change that r²SCAN shows between the two. In HSE06, where we tested it, that leaves an error of about 2 meV per atom in an insulator, and up to 20 in a metal. Where both functionals give a crystal no moments and a gap of over 0.15 eV, and r²SCAN shows that the coarser mesh displaces its structure, that is corrected in the same way.", "caveats": ["In a magnetic alloy or element, r²SCAN0 has several states of the d orbitals, and one of lower symmetry may lie below this one. In our tests in HSE06 one did in four of eight such metals, by 0.04 to 0.21 eV per atom."]}, "notes": ["r²SCAN0 began from r²SCAN's result, and ran on a coarser k-mesh. Its energy is corrected to the usual mesh by the change that r²SCAN shows between the two, which in a metal leaves it uncertain by 5 to 20 meV per atom."], "caution": "Some of these results are doubtful; see the notes after them.", "structure": {"origin_choice": 2, "cell": {"a": 4.347, "c": 6.605}, "sites": [["Mn", "2a", 0.75, 0.25, 0], ["Mn", "2c", 0.25, 0.25, 0.3044], ["Sb", "2c", 0.25, 0.25, 0.7309]], "relaxed_in": "r²SCAN0", "starting_structure": "a measured one from the Crystallography Open Database", "before_relaxation": {"space_group": "P4/nmm", "origin_choice": 2, "cell": {"a": 4.078, "c": 6.557}, "sites": [["Mn", "2a", 0.75, 0.25, 0], ["Mn", "2c", 0.25, 0.25, 0.2897], ["Sb", "2c", 0.25, 0.25, 0.7207]]}}, "values": {"volume_Å3_per_atom": 20.8, "density_g_per_cm3": 6.16, "formation_energy_eV_per_atom": -0.244, "band_gap_eV": 0.0, "magnetic_order": "ferrimagnetic", "net_spin_moment_μB_per_formula_unit": 0.93, "largest_atomic_spin_moment_μB": 4.69}, "measured": ["Measured at an unlisted temperature: a = 4.078 Å and c = 6.557 Å (Zeitschrift für Kristallographie 171, 23, 1985; COD 9008320). The relaxed volume is 14.5% larger. In the measured cell, the relaxed fractional coordinates put every atom within 0.10 Å of its measured place."], "notes_on_the_results": {"notes": ["Relaxed Mn₂Sb: space group P4/nmm, 6 atoms in the primitive cell, 20.80 Å³ per atom, 6.16 g/cm³", "Neighbours: Mn1 has 4 Sb at 2.81 Å and 8 Mn (4 at 2.96 and 4 at 3.07 Å) [cuboctahedron]. Mn2 has 5 Sb (1 at 2.82 and 4 at 3.08 Å) and 4 Mn at 2.96 Å. Sb has 9 Mn (4 at 2.81, 1 at 2.82 and 4 at 3.08 Å).", "Formation energy: −0.244 eV per atom, from antiferromagnetic δ-Mn (space group Im-3m, not its usual form) and rhombohedral Sb (space group R-3m).", "Magnetism: undecided, since the lowest states are too close to rank with confidence. One has opposed spins and no net moment, and the results here are for another, which is ferrimagnetic, with a net moment of 0.93 μB per formula unit (μ₀M = 0.173 T). That doubt is from r²SCAN's search. Spins are opposed in all of the Mn1–Mn2 pairs at 2.96 Å and in none of the Mn1–Mn1 pairs at 3.07 Å. The moments within atomic spheres, whose radii are about 0.4 of each atom's shortest bond and so grow with it, are Mn1 −4.10, Mn2 4.69, Sb 0.05 μB. This order is the lowest that a search in r²SCAN found from 20 collinear starts. In r²SCAN itself, the best order with opposed spins lies 70 meV per Mn below parallel spins.", "A second start, with a U on the open shells, didn't converge in at least one of the states that were compared. So a lower state may have been missed, which can lie 0.2 eV per atom below this one. In a magnetic alloy or element, r²SCAN0 has several states of the d orbitals, and one of lower symmetry may lie below this one. In our tests in HSE06 one did in four of eight such metals, by 0.04 to 0.21 eV per atom.", "r²SCAN had relaxed the crystal to 18.84 Å³ per atom.", "Band gap (r²SCAN0): none, so it is a metal. The run keeps the crystal's symmetry, so it would miss a gap that needs orbitals or charges to order."]}, "run_times": {"this_calculation": ["r²SCAN single point, 24 runs (spin-polarised): from 4 s (6 atoms, 108 k-points) to 20 s (6 atoms, 720 k-points) on 4 vCPUs (AMD EPYC), summing to 3.8 min.", "r²SCAN single point, 6 runs (12 atoms, spin-polarised): from 7 s (392 k-points) to 13 s (144 k-points, light settings) on 16 vCPUs (AMD EPYC), summing to 61 s.", "r²SCAN relaxation, 5 runs (spin-polarised): from 7 s (6 atoms, 384 k-points, 7 steps) to 43 s (12 atoms, 168 k-points, 8 steps) on 16 vCPUs, summing to 78 s.", "r²SCAN0 single point, 3 runs (6 atoms, 108 k-points, spin-polarised): 78 s to 2.2 min each on 16 vCPUs, summing to 5.3 min.", "r²SCAN0 single point, with its SCF unconverged, 2 runs (6 atoms, 108 k-points, spin-polarised): 37 to 53 s each on 16 vCPUs (AMD EPYC).", "r²SCAN0 relaxation, 3 runs (6 atoms, 108 k-points, spin-polarised): from 1.9 min (2 steps) to 9.5 min (6 steps) on 16 vCPUs (AMD EPYC), summing to 21 min.", "Together these used 8.2 vCPU-hours."]}}